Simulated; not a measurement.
{"formula": "PaHI2", "space_group": "R3m", "property": "one free layer's structure and bands, and the energy to peel it off the crystal", "method": {"name": "r²SCAN+rVV10", "program": "dft", "known_error": "Layers with moments or a Hubbard U are all but untested against measurement, and in our tests of r²SCAN+rVV10 on others its exfoliation energies lay within the wide scatter of measurements for three crystals and 35% under the one measurement for a fourth, and of gapless layers only graphene has been compared, whose work function it put 0.3 eV too low."}, "notes": ["The layer's values leave out spin–orbit coupling.", "The free layer keeps the order of spins that it has within the crystal, and no other was tried.", "Without a Hubbard U, r²SCAN can turn an insulating oxide or halide with moments into a metal, so the real layer may have a gap.", "With f moments and little or no gap, the free layer can settle with other f orbitals filled than the crystal has, which isn't checked directly, and which probably made an exfoliation energy about 75% too large in one test.", "The shortest contact between the crystal's layers is I–I.", "The layer was relaxed with about 14 Å of vacuum between its images, keeping its symmetry, and wasn't tested for distortions or unstable vibrations. Its cell is converged to about 0.3% by its stress, with any steps made between relaxations in fixed cells.", "The space group and the ground state are the bulk crystal's, as are the sizes of the errors in the later notes, though their warnings about the method hold for the layer too.", "The remaining notes are on the crystal's structure and ground state.", "Few compounds of Pa have been made, so a missing competing phase is likelier than usual.", "A partly filled 5f shell has several states in r²SCAN, and a calculation can end in one that is up to 0.1 eV per atom above the lowest, with another gap and another ranking of the magnetic orders. In our tests, r²SCAN's volumes for metals with moments on uranium, plutonium or americium ran from 6% too small to 15% too large.", "The ground state's moments on protactinium are the spins alone, without the orbital moments that spin–orbit coupling brings. The real moments on protactinium, and their order, may be quite different, and in many such metals they vanish.", "DFT can miss strong correlation in the 5f bands of protactinium, so the real states at the Fermi level may be quite different.", "Without a U, r²SCAN+rVV10 can turn an insulating oxide or halide with moments into a metal.", "r²SCAN+rVV10 can give a metal moments that are too large, or that the real one lacks, and can choose the wrong order."], "caution": "The crystal's structure or ground state is in some doubt; see the notes after the results.", "values": {"exfoliation_energy_meV_per_Å2": 16.2, "exfoliation_energy_meV_per_atom": 56, "layer_band_gap_eV": 0.0, "layer_gap_of_one_spin_eV": 3.65, "layer_work_function_eV": 3.55, "layer_magnetic_order": "ferromagnetic", "layer_net_moment_μB_per_formula_unit": 2.0, "layer_thickness_between_outermost_nuclei_Å": 4.48, "layer_strain_when_freed_percent": 0.0, "layer_spacing_in_the_crystal_Å": 7.95, "shortest_contact_between_layers_Å": 4.17}, "structure": {"free_layer": {"layer_group_in_its_standard_setting": "p-6m2", "cell": {"a": 3.985, "b": 3.985, "gamma": 120.0}, "columns": ["element", "x", "y", "height_Å", "moment_within_its_sphere_μB"], "atoms": [["Pa", 0.0, 0.0, 0.0, 1.19], ["H", 0.3333, 0.6667, 0.0, 0.03], ["I", 0.6667, 0.3333, -2.239, -0.01], ["I", 0.6667, 0.3333, 2.239, -0.01]], "relaxed_in": "r²SCAN+rVV10"}, "bulk_crystal": {"cell": {"a": 3.985, "c": 23.848}, "sites": [["Pa", "3a", 0, 0, 0], ["H", "3a", 0, 0, 0.3333], ["I", "3a", 0, 0, 0.5729], ["I", "3a", 0, 0, 0.7604]], "relaxed_in": "r²SCAN+rVV10", "starting_structure": "a calculated one from the Alexandria database"}}, "ground_state": {"method": "r²SCAN+rVV10", "program": "dft", "energy_above_hull_meV_per_atom": 0, "magnetic_order": "ferromagnetic", "kind_of_order_is_decided_in_this_method": false}, "notes_on_the_results": {"notes": ["The layer's bands touch or nearly do, so in this method any gap is under 0.05 eV.", "Those are one spin's bands, and the other spin has a gap.", "The remaining notes are on the crystal's structure and ground state.", "The magnetic order is undecided, since the lowest states are too close to rank with confidence."]}, "run_times": {"this_property": ["r²SCAN+rVV10 single point, 2 runs (4 atoms, 1,764 k-points, spin-polarised): 34 to 81 s each on 16 vCPUs (Intel Xeon).", "r²SCAN+rVV10 single point, 2 runs (4 atoms, 196 k-points, spin-polarised, cell with vacuum): 12 to 24 s each on 4 vCPUs.", "r²SCAN+rVV10 relaxation in a fixed cell (4 atoms, 196 k-points, spin-polarised, cell with vacuum, 3 steps): 10 s on 16 vCPUs (Intel Xeon).", "r²SCAN+rVV10 single point with band energies, 2 runs (4 atoms, 196 k-points, spin-polarised, cell with vacuum): 10 s (bands at 114 k-points) and 29 s (bands at 288 k-points) on 16 vCPUs (Intel Xeon).", "r²SCAN+rVV10 single point with band energies, 2 runs (4 atoms, 196 k-points, spin-polarised, cell with vacuum): 25 s (bands at 5 k-points) and 54 s (bands at 12 k-points) on 4 vCPUs (Intel Xeon).", "Together these used 51 vCPU-minutes."]}}